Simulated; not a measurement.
{"formula": "C22H16O", "space_group": "P-1", "property": "effective masses", "method": {"name": "r²SCAN+rVV10 without spin–orbit coupling or phonons, as the bare bands' conductivity masses, averaged over each edge's carriers at 300 K", "program": "The DFT code and BoltzTraP2 26.3.1"}, "notes": ["A carrier's mass is the harmonic mean over directions.", "The distance to the next band is the least at one k-point, among the states within 0.1 eV of the edge.", "A density-of-states mass gives the effective density of states at 300 K, and can lie under the conductivity mass where a band isn't parabolic.", "Values are capped at 50 mₑ. A heavier mass is only rough, and the interpolation's noise can make it far too light.", "Coordinates of k are in the reciprocal axes of the conventional cell.", "The remaining notes are on the crystal's structure and ground state.", "In a crystal of molecules, the gap in r²SCAN+rVV10 was typically 35 to 45% narrower than by G₀W₀ in our tests."], "structure": {"cell": {"a": 6.691, "b": 10.094, "c": 11.479, "alpha": 107.86, "beta": 93.66, "gamma": 100.19}, "sites": [["C", "2i", -0.0167, 0.2255, 0.0672], ["C", "2i", 0.0437, 0.1638, 0.8549], ["C", "2i", 0.0759, 0.1499, 0.9711], ["C", "2i", 0.0809, 0.7462, 0.164], ["C", "2i", 0.1402, 0.6812, 0.9498], ["C", "2i", 0.1728, 0.6674, 0.0681], ["C", "2i", 0.2083, 0.585, 0.8438], ["C", "2i", 0.2021, 0.2471, 0.4115], ["C", "2i", 0.2129, 0.3822, 0.4047], ["C", "2i", 0.2273, 0.2294, 0.5272], ["C", "2i", 0.2439, 0.5001, 0.5121], ["C", "2i", 0.2593, 0.3451, 0.6338], ["C", "2i", 0.2641, 0.4829, 0.6292], ["C", "2i", 0.2739, 0.6065, 0.7401], ["C", "2i", 0.2543, 0.6415, 0.4986], ["C", "2i", 0.3106, 0.5745, 0.0927], ["C", "2i", 0.3177, 0.7655, 0.6113], ["C", "2i", 0.3385, 0.7475, 0.7276], ["C", "2i", 0.3747, 0.9004, 0.5992], ["C", "2i", 0.4342, 0.8658, 0.8287], ["C", "2i", 0.4643, 0.0165, 0.7003], ["C", "2i", 0.4985, 0.9975, 0.8151], ["H", "2i", 0.0101, 0.2157, 0.158], ["H", "2i", 0.1154, 0.1044, 0.7793], ["H", "2i", 0.1085, 0.736, 0.2547], ["H", "2i", 0.1726, 0.08, 0.9869], ["H", "2i", 0.1795, 0.4758, 0.8443], ["H", "2i", 0.1792, 0.1556, 0.3283], ["H", "2i", 0.1982, 0.4015, 0.317], ["H", "2i", 0.2234, 0.124, 0.5336], ["H", "2i", 0.2817, 0.3282, 0.722], ["H", "2i", 0.2633, 0.4649, 0.0303], ["H", "2i", 0.3111, 0.5729, 0.1873], ["H", "2i", 0.3527, 0.9088, 0.5076], ["H", "2i", 0.4633, 0.8517, 0.9176], ["H", "2i", 0.4676, 0.6129, 0.0782], ["H", "2i", 0.4203, 0.9136, 0.107], ["H", "2i", 0.5141, 0.1207, 0.6907], ["O", "2i", 0.2245, 0.656, 0.3968]], "relaxed_in": "r²SCAN+rVV10", "starting_structure": "a measured one from the Crystallography Open Database"}, "values": {"electron_mass_mₑ": 26, "electron_masses_by_direction_mₑ": {"at 2° from c": 9.5, "at 19° from [1−10]": "over 50", "at 14° from the normal to the bc plane": "over 50"}, "electron_density_of_states_mass_mₑ": 14, "effective_density_of_conduction_states_at_300_K_per_cm3": 1.3e+21, "conduction_bottom_at": "Γ", "distance_to_the_next_conduction_band_eV": 0.02, "hole_mass_mₑ": 3.9, "hole_masses_by_direction_mₑ": {"at 27° from a": 2.2, "at 18° from [111]": 4.0, "at 14° from b": 12}, "hole_density_of_states_mass_mₑ": 3.2, "effective_density_of_valence_states_at_300_K_per_cm3": 1.4e+20, "valence_top_at": "zone-boundary point k = (0, 0.5, 0)", "distance_to_the_next_valence_band_eV": 0.12}, "ground_state": {"method": "r²SCAN+rVV10", "program": "dft", "energy_above_hull_meV_per_atom": 172, "magnetic_order": "none"}, "notes_on_the_results": {"notes": ["The conduction band comes within 0.02 eV of its bottom at the zone-boundary point k = (0, 0.5, 0) too.", "Electrons, whose edge lies at Γ: 9.52 mₑ at 2° from c, 140 at 19° from [1−10] and 200 at 14° from the normal to the bc plane, with a harmonic mean of 25.6. Their band comes within 0.02 eV of that edge at the zone-boundary point k = (0, 0.5, 0), where the gap counts as direct. Their density-of-states mass, with all bands and valleys, is 13.9 mₑ. At the edge's own wavevector, the next band lies 0.18 eV higher. Among the states within 0.1 eV of the edge, that vertical distance falls to about 0.02 eV.", "The remaining notes are on the crystal's structure and ground state.", "Its volume ends 8% smaller than in the measured structure from which it began. The calculation leaves out thermal and zero-point expansion."], "on_the_method": {"known_error": "We have no test on crystals of molecules or on bands as narrow as its electrons' and holes', whose masses depend strongly on the functional, and whose real carriers often hop as small polarons."}}, "run_times": {"this_property": ["r²SCAN+rVV10 single point with band energies, 5 runs (78 atoms, 12 k-points): from 17 s (bands at 43 k-points) to 70 s (bands at 320 k-points) on 16 vCPUs (AMD EPYC), summing to 4.2 min.", "BoltzTraP2, band interpolation and Boltzmann transport (78 atoms, 4 bands, 372 irreducible k-points): 5 s on 4 vCPUs (Intel Xeon).", "Together these used 68 vCPU-minutes."]}}